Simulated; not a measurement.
{"formula": "Y4RuAg", "space_group": "F-43m", "property": "Mössbauer parameters", "of": {"nucleus": "99Ru"}, "method": {"name": "r²SCAN", "program": "dft", "known_error": "In our tests its isomer shifts missed 11 measured ones by 0.06 mm/s on average, of a range of 1.9."}, "notes": ["The parameters are for atoms at rest. Velocities are for the γ ray of 89.4 keV. The coupling is eQVzz, for the excited level's tabulated quadrupole moment Q of +231 mb (Stone, IAEA, INDC(NDS)-0833, 2021).", "The isomer shift is against Ru metal, from the density at the nucleus by a straight line that is fitted to the measured shifts of 11 sites. Four of those are complex ions, which we calculated in salts of our own choice. We haven't compared this nucleus's calculated couplings with measured ones."], "values": {"sites": {"Ru": {"isomer_shift_mm_per_s": 0.27, "quadrupole_coupling_mm_per_s": 0.42, "Vzz_1e21_V_per_m2": 5.38, "asymmetry": 0, "Vzz_axis": "along ⟨111⟩"}}}, "structure": {"cell": {"a": 13.502}, "sites": [["Y", "16e", 0.0989, 0.0989, 0.0989], ["Y", "24f", 0.3111, 0, 0], ["Y", "24g", 0.5611, 0.25, 0.25], ["Ru", "16e", 0.8899, 0.8899, 0.8899], ["Ag", "16e", 0.3305, 0.3305, 0.3305]], "relaxed_in": "r²SCAN", "starting_structure": "a calculated one from the Alexandria database"}, "ground_state": {"method": "r²SCAN", "program": "dft", "energy_above_hull_meV_per_atom": 30, "magnetic_order": "none"}, "notes_on_the_results": {"notes": ["By Löwdin's projections, Ru's d orbitals hold 7.66 electrons, and dxy + dx²−y² − (dxz + dyz)/2 − dz² is −0.04, with z along the axis of Vzz. These counts move charge from anions to cations, so they compare only between sites with like neighbours, and to about 0.03 electron. A positive imbalance makes Vzz more positive, but uneven p orbitals, which aren't counted, often outweigh it."]}, "run_times": {"this_property": ["r²SCAN single point with electric field gradients, 2 runs (24 atoms): 24 s (6×6×6 k-mesh) and 35 s (7×7×7 k-mesh) on 16 vCPUs (Intel Xeon).", "r²SCAN single point (24 atoms, 6×6×6 k-mesh): 36 s on 16 vCPUs (Intel Xeon).", "Together these used 25 vCPU-minutes."]}}